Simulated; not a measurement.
{"formula": "AlGeO3", "space_group": "P-31m", "property": "point defect", "of": {"defect": "interstitial H"}, "method": {"name": "r²SCAN supercell at one k-point, searched from several starting structures in PBEsol, corrected for its size, and set against HSE06's band edges", "program": "VASP 6.6.1, with our DFT code for the band edges and the permittivity, and pydefect 0.10.1 for the correction", "known_error": "This sort of defect wasn't checked systematically, but donors' levels deeper than 0.1 eV were 0.4 eV from measured ones on average, and anion vacancies' 0.6 eV; formation energies were 0.5 eV off for Schottky and Frenkel pairs, nearly all in halides, and a like calculation of neutral oxygen vacancies was 0.8 eV off."}, "notes": ["Charges from +1 to −1 were calculated, in a supercell of 80 atoms whose images lie 9.6 Å apart. There, at one mean-value k-point, away from Γ, VASP relaxed twelve defect structures with PBEsol, and then, with r²SCAN, the best at each charge that the defect held. A relaxation stops, often at its first step in the second functional, once it is predicted to gain under 4 meV more in the first or 8 meV in the second, and that gain is counted. One that runs out of steps may have up to 50 meV left. The size correction (after Kumagai and Oba) uses a static permittivity of 6.8 to 9.9 by axis.", "Only its likeliest places were calculated, so a lower one may have been missed. Only the nearest neighbours are listed, so longer bonds may be left out. HSE06 often makes so wide a gap too narrow, by a few tenths of an eV or, in the widest, by over 2 eV, so levels may lie further from one edge or both than is given, and one just inside the true gap may be missed. The edges' error also passes into the formation energies of charged states, and of those with a shallow or localised carrier.", "The remaining notes are on the crystal's structure and ground state.", "The gap in r²SCAN is typically 20 to 30% too narrow, by our tests."], "caution": "Some of these results are doubtful; see the notes after them.", "values": {"host_band_gap_eV": 5.04, "stable_charges": null, "transition_levels": [{"charges": "+1/0", "above_valence_band_eV": null, "below_conduction_band_eV": null}, {"charges": "0/-1", "above_valence_band_eV": null, "below_conduction_band_eV": null}], "formation_energy_with_fermi_level_at_valence_band_top_eV": {"+1": -1.19, "0": null, "-1": 6.0}, "formation_energy_with_fermi_level_in_mid_gap_eV": null, "growth_for_these_energies": {"favours_the_defect": "most", "chemical_potentials_from_elements_at_0_K_eV": {"H": -0.71}, "in_equilibrium_with": ["H₂ gas at 1000 K and 1 bar"]}, "unpaired_electrons": {"+1": 0, "0": 1, "-1": 0}}, "structure": {"cell": {"a": 4.822, "c": 5.785}, "sites": [["Al", "2c", "1/3", "2/3", 0], ["Ge", "2e", 0, 0, 0.2916], ["O", "6k", 0.3446, 0, 0.1798]], "relaxed_in": "r²SCAN", "starting_structure": "a calculated one from the Open Quantum Materials Database"}, "ground_state": {"method": "r²SCAN", "program": "our DFT code", "energy_above_hull_meV_per_atom": 19, "magnetic_order": "none"}, "notes_on_the_results": {"notes": ["Aligned by the mean electrostatic potential, HSE06's valence-band top lies 0.61 eV below r²SCAN's, and its conduction-band bottom 0.30 eV above r²SCAN's, whose gap is 4.13 eV with the supercell's settings. Unless it is said below, a deep level stays put while those edges move, so its depth changes by that edge's shift.", "The charges' crossing (+1/−1) lies 3.59 eV above the valence-band top.", "At a charge of +1, it has 1 O at 0.98 Å. At a charge of −1, it has 1 Ge at 1.57 Å. At a charge of 0 the defect has the localised electron. It is shared by two Ge that were already bonded, and hold 35% and 20% of its orbital. Their bond lengthens from 2.39 to 2.43 Å. The first Ge's 3 bonds to O, of 1.76 to 1.94 Å, lengthen by between 0.04 and 1.05 Å. A bond breaks between one Ge and one O, which part from 1.94 to 3.00 Å.", "The following capture's numbers are only for information, and aren't settled, since the energy of one of its two charges isn't. At a charge of 0 the defect can capture a hole from the valence-band top, which frees 3.42 eV. The atoms then move, by 8.7 amu^½ Å in mass-weighted distance, and give 2.16 eV to phonons, so the emission peaks at 1.26 eV. Of that relaxation, 0.27 eV is the correction for the cell's size, mostly for the ions' polarisation beyond it. The motion and its forces are only those within the cell. By the forces that set off that motion, the phonons' mean energy is 44 meV, and so the Huang–Rhys factor is 49. That makes the band 0.72 eV wide at half its height in the cold, and 0.87 eV at 300 K. The two states' parabolas cross 0.18 eV up, which is the classical barrier to capture without light. Any error in HSE06's gap passes into these energies.", "At a charge of 0 the electron is loosely trapped. In our tests such ones came out up to 1.1 eV deeper than in HSE06, so that charge's energy and levels aren't settled. That charge may be the lowest in mid-gap, so the energy there isn't settled.", "These numbers aren't settled, and are only for information. The charges that came out stable are +1, 0 and −1. With the Fermi level at the valence-band top, the formation energy came out at 2.23 eV at a charge of 0. A localised carrier's energy is from an orbital of the distorted cell without it, and moves with its band edge from r²SCAN to HSE06. Counted from the valence-band top, the runs put the level (+1/0) at 3.42 eV and the level (0/−1) at 3.77 eV. In mid-gap the formation energy came out at 1.33 eV.", "H₂ is taken as no richer than at 1000 K and 1 bar, and all else is at 0 K. Steam and hydrogen's other gaseous compounds are counted only as solids at 0 K, so in a crystal that hydrogen reduces easily the true formation energy is higher. With the Fermi level less than 1.19 eV above the valence-band top its energy is below zero, so it would form until it had pushed the Fermi level back."]}, "run_times": {"this_property": ["Our DFT code, r²SCAN single point (10 atoms, 81 k-points): 8 s on 4 vCPUs (AMD EPYC 7R43).", "Our DFT code, HSE06 single point with band energies (10 atoms, 4×4×4 k-mesh, bands at 1 k-point): 8 s on 16 vCPUs (AMD EPYC).", "Our DFT code, r²SCAN single point with band energies (10 atoms, 180 k-points, bands at 4 k-points): 6 s on 4 vCPUs (Intel Xeon 6975P-C).", "Our DFT code, r²SCAN DFPT Γ-point phonons, permittivity and Born charges with their ground state (10 atoms, 81 k-points, further k-points of its own for the field's response): 22 s on 4 vCPUs (AMD EPYC 9R45).", "pydefect, finite-size charge corrections, 23 runs: 2 to 4 s each on 4 vCPUs (AMD EPYC), summing to 61 s.", "Its runs, timed or not, include those on the perfect crystal, and any on an element, but not those behind its hull of competing phases."]}}